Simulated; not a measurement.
{"formula": "BiFeIrO6", "space_group": "P-31c", "property": "orbital make-up of the electronic states", "method": {"name": "r²SCAN+U (U = 2.5 eV on Fe), with Löwdin's projections of the states", "program": "our DFT code", "known_error": "In our tests on eleven compounds of Cr to Ni, VASP's U, which acts on other orbitals than our DFT code's, gave the d states 1 to 9 points more of the valence edge, in one made the lowest empty state another band's, and moved the d states' centre up by up to 0.4 eV and the anion's p down by up to 0.6 in the five where those were compared, while another choice of orbitals often changes a share by 10 to 60% of itself."}, "notes": ["Our DFT code projects the states on free atoms' orbitals, made orthogonal by Löwdin's method, and our own script averages over energy, so counts and shares are approximate.", "A shell's centre is the mean energy of the middle 80% of its filled states, over all its element's atoms, and its marks are the means around their 10% and 90% points. Its count includes its share of the bonds, so a formally empty shell has one too.", "What a shell has below the lowest energy that is counted, as in the 2s bands of N, O and F, is left out, so its count can be short.", "Energies are from the Fermi level, and states are counted down to −12 eV, or −17 for Bi 6s. A shell may have gaps between its marks, so its centre is a mean and needn't be a level. Weight in a distant band can pull a mark far out, and the centre too.", "The U lowers the filled states of the shell that it acts on and raises the empty ones, so these figures depend on its size.", "Densities of states are of both spins, and are converged to about 5%, except beside narrow peaks and in dips. Those at the Fermi level are averaged over about 0.1 eV, so beside a steep edge they take in its tail.", "The rest of the states lies in shells that aren't named, such as most elements' outer s, or in no orbital, as between the atoms. Most metals' empty p shells aren't projected on, so their neighbours' counts and shares take in part of that weight.", "These states are calculated without spin–orbit coupling, which would split Bi 6p and Ir 5d.", "The remaining notes are on the crystal's structure and ground state.", "The magnetic orders were compared without spin–orbit coupling, which is strong on Ir, and can change which is lowest.", "r²SCAN+U can choose the wrong magnetic order, or give one to a crystal that really has none."], "caution": "The crystal's structure or ground state is in some doubt; see the notes after the results.", "structure": {"cell": {"a": 5.345, "c": 8.453}, "sites": [["Bi", "2c", "1/3", "2/3", 0.25], ["Fe", "2b", 0, 0, 0], ["Ir", "2d", "2/3", "1/3", 0.25], ["O", "12i", 0.0318, 0.3501, 0.6242]], "relaxed_in": "r²SCAN+U (U = 2.5 eV on Fe)", "starting_structure": "a calculated one from the Alexandria database"}, "values": {"filled_shells": {"Bi 6s": {"electrons_per_atom": 1.4, "centre_eV": -9.17, "lower_mark_eV": -10.6, "upper_mark_eV": -1.8}, "Bi 6p": {"electrons_per_atom": 1.1, "centre_eV": -5.47, "lower_mark_eV": -7.5, "upper_mark_eV": -2.8}, "Fe 3d": {"electrons_per_atom": 5.7, "centre_eV": -6.88, "lower_mark_eV": -8.1, "upper_mark_eV": -2.9}, "Ir 5d": {"electrons_per_atom": 6.5, "centre_eV": -4.05, "lower_mark_eV": -7.3, "upper_mark_eV": -0.3}, "O 2p": {"electrons_per_atom": 4.9, "centre_eV": -3.97, "lower_mark_eV": -7.1, "upper_mark_eV": -1.4}}, "states_at_the_fermi_level_per_eV_per_atom": 0.25, "mean_states_per_eV_per_atom_in_ranges_from_the_fermi_level": {"−1.5 to 0 eV": 0.38, "−0.3 to 0 eV": 0.44, "0 to 0.3 eV": 0.19, "0 to 1.5 eV": 0.36}, "shares_at_the_fermi_level_percent": {"Ir 5d": 51, "O 2p": 42, "Fe 3d": 3, "Bi 6p": 1, "Bi 6s": 1, "the rest": 3}, "states_at_the_fermi_level_per_eV_per_atom_of_its_element": {"Bi 6s": 0.014, "Bi 6p": 0.027, "Fe 3d": 0.074, "Ir 5d": 1.16, "O 2p": 0.16}}, "ground_state": {"method": "r²SCAN+U", "program": "our DFT code", "energy_above_hull_meV_per_atom": 122, "magnetic_order": "ferrimagnetic", "kind_of_order_is_decided_in_this_method": false}, "notes_on_the_results": {"notes": ["Within 1.5 eV of the Fermi level the density of states, per eV and atom and averaged over about 0.1 eV, is highest (1.15) at +1.45 eV. Within 1.5 eV of the Fermi level it is lowest (0.12) at +0.55 eV.", "The remaining notes are on the crystal's structure and ground state.", "The magnetic order is undecided, since the lowest states are too close to rank with confidence.", "The Ir ions lie on a symmetry axis and, by a rough count from the net moment, may have their d level partly filled. Uniform strains that split it led to no clearly lower state, but no run started from a Jahn–Teller distortion that alternates from ion to ion. So r²SCAN+U could have missed a gap that needs such a distortion, or an order of the orbitals or charges.", "The electrons with a U may settle in several states, and this is the lowest that a search found in this cell.", "The crystal comes out as a metal with its U, which suits insulators: a U favours moments, and an order of charges or orbitals that would open a gap can be missed.", "Spin–orbit coupling takes the ground state's density of states at the Fermi level from 0.25 to 0.36 per eV per atom."]}, "run_times": {"this_property": ["Our DFT code, r²SCAN+U single point with density of states (18 atoms, 320 k-points, 1,568-point k-mesh for the density of states, spin-polarised): 82 s on 16 vCPUs (AMD EPYC)."]}}